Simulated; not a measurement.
{"formula": "TlCoF5", "space_group": "C2/c", "property": "electric field gradients and quadrupole couplings", "method": {"name": "r²SCAN+U (U = 2.3 eV on Co)", "program": "dft", "known_error": "In our tests on 74 crystals, none a known magnet or with a U, 83 quadrupole couplings lay typically 10% from the measured ones, but small ones can be far off, and in four salts with nearly degenerate d orbitals Fe's Mössbauer splittings were mostly 1.6 to 3 times too large."}, "notes": ["The gradients are for atoms at rest. Vzz is the tensor's principal value of largest size. A coupling is the size of eQVzz/h, for the isotope's tabulated quadrupole moment Q (Stone, IAEA, INDC(NDS)-0833, 2021). A site's number counts its element's sites in the structure's order.", "Spin–orbit coupling is left out, which can move the gradients at and beside Tl. In our tests it moved some heavy elements' by next to nothing, and Bi's in Bi₂Se₃ by over half.", "We haven't compared a gradient at Tl with measurement, so the known error doesn't cover it.", "The gradients are those of the magnetic state, whose order, uneven filling of the orbitals or slight distortion can give a site a gradient or an asymmetry that the structure's symmetry forbids. Where it makes a site's atoms differ, the largest is given. An NQR line leaves out the hyperfine field of that order, which would split it.", "The remaining notes are on the crystal's structure and ground state.", "In our tests on five chlorides and bromides, the gap in r²SCAN with a U was up to 1.5 eV too narrow. We have tested no fluoride, whose gap may be several eV too narrow.", "r²SCAN+U can choose the wrong magnetic order, or give one to a crystal that really has none."], "caution": "The crystal's structure or ground state is in some doubt; see the notes after the results.", "values": {"sites": {"Tl": {"Vzz_1e21_V_per_m2": -20.0, "asymmetry": 0.25}, "Co": {"Vzz_1e21_V_per_m2": -9.36, "asymmetry": 0.26, "Vzz_axis": "at 40° to its shortest bond (to F)", "isotope": "59Co", "quadrupole_coupling_size_MHz": 95.1, "highest_NQR_line_MHz": 20.2}, "F1": {"Vzz_1e21_V_per_m2": -8.98, "asymmetry": 0.04}, "F2": {"Vzz_1e21_V_per_m2": -8.94, "asymmetry": 0.61}, "F3": {"Vzz_1e21_V_per_m2": 17.4, "asymmetry": 0.07}}}, "structure": {"cell": {"a": 8.924, "b": 6.604, "c": 7.523, "beta": 114.23}, "sites": [["Tl", "4e", 0, 0.4485, 0.25], ["Co", "4a", 0, 0, 0], ["F", "4e", 0, 0.1048, 0.25], ["F", "8f", 0.018, 0.3069, 0.9675], ["F", "8f", 0.2437, 0.0401, 0.6311]], "relaxed_in": "r²SCAN+U (U = 2.3 eV on Co)", "starting_structure": "a calculated one from the Alexandria database"}, "ground_state": {"method": "r²SCAN+U", "program": "dft", "energy_above_hull_meV_per_atom": 25, "magnetic_order": "antiferromagnetic"}, "notes_on_the_results": {"notes": ["By Löwdin's projections, Co's d orbitals hold 7.16 electrons, and dxy + dx²−y² − (dxz + dyz)/2 − dz² is −0.29, with z along the axis of Vzz. These counts move charge from anions to cations, so they compare only between sites with like neighbours, and to about 0.03 electron. A positive imbalance makes Vzz more positive, but uneven p orbitals, which aren't counted, often outweigh it.", "The remaining notes are on the crystal's structure and ground state.", "The electrons with a U may settle in several states, and this is the lowest that a search found in this cell."]}, "run_times": {"this_property": ["r²SCAN+U single point with electric field gradients (28 atoms, 96 k-points, spin-polarised): 43 s on 16 vCPUs (Intel Xeon).", "r²SCAN+U single point (28 atoms, 96 k-points, spin-polarised): 71 s on 16 vCPUs (Intel Xeon).", "Together these used 30 vCPU-minutes."]}}